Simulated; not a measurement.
{"formula": "Fr2Pu3O8(TeO3)2", "space_group": "P-1", "property": "Bader charges", "method": {"name": "r²SCAN+U (U = 1 eV on Pu), with Bader's analysis of the density", "program": "our DFT code", "known_error": "In our tests on over 100 crystals, our DFT code's and VASP's mean charges of an element differed by 0.01 e in the median, and by about 0.3 e at most, in perchlorates, where our DFT code's match a calculation with all the electrons."}, "notes": ["Sites are numbered by element in the order of the structure's list, and are given only where an element's atoms differ by 0.05 e or more.", "A Bader charge is not an oxidation state: in a salt it's usually smaller, and in an alloy it also counts how the atoms share the space.", "Our own script averages the atoms' charges, and gives any maximum of the density on a bond between two like atoms of a non-metal or metalloid to those atoms.", "The values leave out spin–orbit coupling.", "The remaining notes are on the crystal's structure and ground state.", "Nearly all the compounds of Fr from which the hull is built are copies of like elements' compounds, so a missing competing phase is likelier than usual.", "With spin–orbit coupling a gap in r²SCAN+U is usually too narrow, so it needn't be nearer the real one than the gap without.", "r²SCAN+U can choose the wrong magnetic order, or give one to a crystal that really has none."], "caution": "The crystal's structure or ground state is in some doubt; see the notes after the results.", "structure": {"cell": {"a": 6.944, "b": 7.773, "c": 8.726, "alpha": 111.08, "beta": 99.03, "gamma": 99.74}, "sites": [["Fr", "2i", 0.2945, 0.6569, 0.2045], ["Pu", "1a", 0, 0, 0], ["Pu", "2i", 0.4003, 0.8132, 0.7818], ["Te", "2i", 0.1361, 0.3144, 0.4553], ["O", "2i", 0.0273, 0.7472, 0.7603], ["O", "2i", 0.0508, 0.1659, 0.9058], ["O", "2i", 0.2099, 0.5766, 0.5121], ["O", "2i", 0.3178, 0.9844, 0.0295], ["O", "2i", 0.3539, 0.2444, 0.3733], ["O", "2i", 0.363, -0.0147, 0.6998], ["O", "2i", 0.4256, 0.63, 0.8547]], "relaxed_in": "r²SCAN+U (U = 1 eV on Pu)", "starting_structure": "a guess, made by putting other elements into another crystal's structure, with its cell estimated from like compounds, by learned potentials and a fit to DFT's volumes"}, "values": {"mean_charges_e": {"Fr": 0.93, "Pu": 2.76, "Te": 2.33, "O": -1.06}, "charges_of_unlike_sites_e": {"O1": -1.23, "O2": -0.86, "O3": -1.23, "O4": -1.13, "O5": -1.24, "O6": -0.83, "O7": -0.88}, "mean_basin_volumes_Å3": {"Fr": 42.2, "Pu": 14.1, "Te": 23.8, "O": 16.4}}, "ground_state": {"method": "r²SCAN+U", "program": "our DFT code", "energy_above_hull_meV_per_atom": 66, "magnetic_order": "ferromagnetic", "kind_of_order_is_decided_in_this_method": false}, "notes_on_the_results": {"notes": ["The basins leave out 4% of the cell, where the density is under 0.001 electrons per bohr³.", "The remaining notes are on the crystal's structure and ground state.", "The ground state's moments on plutonium are the spins alone, without the orbital moments that spin–orbit coupling brings. The real moments on plutonium, and their order, may be quite different, or they may vanish.", "The magnetic order is undecided, since the lowest states are too close to rank with confidence."]}, "run_times": {"this_property": ["Our DFT code, r²SCAN+U single point with Bader charges (21 atoms, 96 k-points, spin-polarised): 3.3 min on 16 vCPUs (Intel Xeon)."]}}